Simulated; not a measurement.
{"material": "amorphous Ti₀.₇Si₀.₃O₂ on monolayer MoS₂", "family": "amorphous insulators on monolayer channels", "design": {"channel": "MoS2", "host": "Ti", "guest": "Si", "share": 0.3, "nitrogen": 0}, "what": "one periodic stack of amorphous Ti₀.₇Si₀.₃O₂ and monolayer MoS₂, with two interfaces", "formula": "Mo12Ti28H8O84S24Si12", "method": "A stack is periodic, with one perfect trigonal prismatic sheet of 12 formula units between the two faces of a film of the insulator. The film was melted and quenched alone by the learned potential PET-MAD, with every mass set to 25 u, and four hydrogens on each face, which extra anions balance (two H₂O in an oxide). Restraints kept it within 21 Å, the anions apart, and each hydrogen on an anion near its face. That potential, with D3's dispersion, laid the sheet on the film and set the stack's height. Then r²SCAN+rVV10 relaxed its atoms for up to about eight steps at Γ, and r²SCAN at one other k-point lined up the sheet and the film's middle by the potentials at their atoms. The insulator's edges are medians over 6 cells of the glass alone, which PET-MAD quenched and r²SCAN relaxed. They are from PBE0 with 1/ε∞ of exact exchange, in one snapshot of PET-MAD's zero-point and 300 K vibrations. The sheet is cut from the 2H crystal, as r²SCAN+rVV10 relaxes that. Its edges are the free sheet's in HSE06, each moved as spin–orbit coupling moves r²SCAN's. The code is our DFT code, but for the crystal, the spin–orbit shifts and the glass's ε∞, which are VASP's.", "check_against_measurements": {"summary": "This method failed its check, against 20 barriers for holes by photoemission on MoS₂ and WS₂ of one or more layers. A change of insulator was 1.31 eV off (root mean square), where 0.5 was allowed and predicting no change gives 1.28. The values were 1.0 eV off, and the worst, one each of TiO₂ and ZnO, 2.5 eV. Three changes of channel on silica were 0.95 eV off, against 0.57. Six conduction edges by internal photoemission were from 0.4 eV too low to 1.4 eV too high. These figures are from before hydrogen was tethered to the anions in the melt. The channel's gap, which the barrier for electrons subtracts, is unchecked, as are the density, the permittivity and the bonds.", "properties": {}}, "caveats": ["The barriers rest on the dipoles of the film's faces, which the potential and the assumed amount of hydrogen set, and the standard errors leave that out. The potential feels no long-range field, and nothing keeps a film unpolarised. So a stack's barriers are for the film's middle, between faces whose own can differ by 2 eV. An insulator that is grown on a sheet may meet it quite differently, and its screening of the sheet's gap isn't included.", "A stack has a gap if r²SCAN gives it over 0.3 eV at its one k-point. The others are averaged in, and the mean is unsound if they are the majority.", "By our own rule, a cell is partly crystallised if its cations' strongest Bragg peak is over half a perfect crystal's. Glassy ones have 0.15 to 0.4 of it, and some lie between.", "The hybrid's gaps of these glasses can miss those of real films by about 2 eV either way. Silica's is 9.9 eV against a measured 8.9 (Afanas'ev and Stesmans, 2000).", "The quick quench leaves defects in some films, such as molecules of water, or silicon with under four anions."], "against_photoemission": "This very pair wasn't compared. In the check's TiO₂ on monolayer MoS₂, the barrier for holes is within 0.1 eV of one group's measured value. In the check's TiO₂ on multilayer MoS₂, the barrier for holes is 2.49 eV above one group's measured value. Those two groups' measurements conflict by about 2.5 eV, once the calculated change with thickness is allowed for. This design may miss by another amount.", "this_stack": {"electron_barrier_ev": 1.091, "hole_barrier_ev": 2.721, "r2scan_gap_at_one_k_point_ev": 2.012}, "mean_of_all_stacks": {"electron_barrier_ev": 1.023, "hole_barrier_ev": 2.79, "percent_with_a_gap": 100.0}, "partly_crystallised": false, "strongest_bragg_peak_of_the_cations": 0.216, "closest_pair_across_without_hydrogen": {"atoms": "S–O", "angstrom": 3.0}, "hydrogens_on_no_anion": 0, "oxygens_with_two_or_more_hydrogens": 1, "silicons_with_under_four_anions": 0, "quench_ps": 13.8, "structure_from_learned_potential": {"lattice_angstrom": [[11.0, 0.0, 0.0], [-5.5, 9.526, 0.0], [0.0, 0.0, 27.77]], "sites_fractional": [["Mo", 0.1619, 0.6553, 0.0533], ["S", 0.8284, 0.3227, 0.9968], ["S", 0.8293, 0.3234, 0.109], ["Mo", 0.3294, 0.9899, 0.0534], ["S", 0.9963, 0.6564, 0.9972], ["S", 0.9954, 0.656, 0.1091], ["Mo", 0.1623, 0.1564, 0.0531], ["S", 0.83, 0.8236, 0.9971], ["S", 0.8293, 0.8233, 0.1089], ["Mo", 0.3282, 0.4881, 0.0528], ["S", 0.9958, 0.1559, 0.9969], ["S", 0.9956, 0.1568, 0.1089], ["Mo", 0.497, 0.8238, 0.0535], ["S", 0.1617, 0.4891, 0.9969], ["S", 0.1601, 0.487, 0.1082], ["Mo", 0.4959, 0.323, 0.0531], ["S", 0.163, 0.9902, 0.9973], ["S", 0.1625, 0.9904, 0.1092], ["Mo", 0.6634, 0.6558, 0.0528], ["S", 0.329, 0.3221, 0.997], ["S", 0.3291, 0.3231, 0.109], ["Mo", 0.8297, 0.9901, 0.0531], ["S", 0.4961, 0.6565, 0.9973], ["S", 0.496, 0.6559, 0.1083], ["Mo", 0.663, 0.157, 0.0531], ["S", 0.3301, 0.8221, 0.9982], ["S", 0.3292, 0.8228, 0.1093], ["Mo", 0.829, 0.4889, 0.0529], ["S", 0.4957, 0.156, 0.9973], ["S", 0.4965, 0.1573, 0.1092], ["Mo", 0.9963, 0.8232, 0.0531], ["S", 0.6627, 0.4889, 0.997], ["S", 0.663, 0.4894, 0.1089], ["Mo", 0.9941, 0.3217, 0.0526], ["S", 0.6628, 0.9901, 0.9974], ["S", 0.6637, 0.9911, 0.1091], ["O", 0.2433, 0.5304, 0.4837], ["O", 0.9325, 0.583, 0.2634], ["O", 0.6248, 0.5345, 0.3997], ["O", 0.5744, 0.0273, 0.5815], ["Ti", 0.4686, 0.0098, 0.6427], ["O", 0.6463, 0.1978, 0.661], ["O", 0.3747, 0.9028, 0.8056], ["O", 0.9055, 0.655, 0.4631], ["Si", 0.7629, 0.8431, 0.3862], ["Si", 0.8082, 0.2292, 0.6624], ["Ti", 0.4717, 0.8954, 0.7528], ["O", 0.7722, 0.4666, 0.5356], ["Si", 0.6124, 0.8108, 0.6641], ["Ti", 0.1179, 0.3053, 0.3064], ["O", 0.1314, 0.2106, 0.438], ["O", 0.2601, 0.753, 0.4293], ["O", 0.6617, 0.9879, 0.3003], ["O", 0.278, 0.7668, 0.5324], ["O", 0.3181, 0.8386, 0.6298], ["O", 0.298, 0.9175, 0.904], ["O", 0.0524, 0.0299, 0.5077], ["O", 0.6464, 0.9662, 0.7773], ["O", 0.4179, 0.714, 0.7495], ["O", 0.8434, 0.1537, 0.7053], ["O", 0.126, 0.7228, 0.3468], ["Ti", 0.4512, 0.4459, 0.3765], ["Ti", 0.0771, 0.548, 0.6587], ["O", 0.7567, 0.1857, 0.4625], ["O", 0.3192, 0.4916, 0.5691], ["O", 0.1406, 0.1525, 0.3357], ["O", 0.1547, 0.0014, 0.6914], ["Ti", 0.18, 0.8376, 0.6975], ["Ti", 0.2784, 0.544, 0.7336], ["O", 0.2176, 0.9612, 0.393], ["O", 0.081, 0.8198, 0.753], ["O", 0.3695, 0.9567, 0.7112], ["Si", 0.7203, 0.0214, 0.5882], ["O", 0.0125, 0.3898, 0.4173], ["Si", 0.128, 0.1952, 0.4988], ["O", 0.8612, 0.4879, 0.3683], ["Ti", 0.5135, 0.8336, 0.3258], ["Ti", 0.6209, 0.0878, 0.5056], ["O", 0.2355, 0.3619, 0.2573], ["O", 0.9083, 0.3966, 0.6643], ["Si", 0.92, 0.5885, 0.5135], ["Ti", 0.4074, 0.4802, 0.5054], ["Si", 0.389, 0.3297, 0.7484], ["O", 0.5352, 0.5499, 0.214], ["Ti", 0.3604, 0.7497, 0.4811], ["O", 0.4811, 0.4883, 0.3119], ["O", 0.9674, 0.4455, 0.778], ["O", 0.7308, 0.8428, 0.705], ["O", 0.424, 0.2416, 0.7095], ["O", 0.4915, 0.6549, 0.6516], ["Ti", 0.1285, 0.4657, 0.5382], ["O", 0.7598, 0.8577, 0.4443], ["O", 0.8715, 0.1873, 0.8049], ["O", 0.426, 0.6976, 0.2826], ["Ti", 0.8232, 0.3138, 0.4134], ["O", 0.1466, 0.6459, 0.7218], ["O", 0.6, 0.7703, 0.3673], ["O", 0.2124, 0.4596, 0.7901], ["Ti", 0.0009, 0.5582, 0.3196], ["O", 0.851, 0.3545, 0.8663], ["O", 0.5284, 0.4047, 0.783], ["O", 0.749, 0.0115, 0.531], ["O", 0.3984, 0.8877, 0.3534], ["O", 0.1843, 0.9482, 0.5797], ["O", 0.6959, 0.8809, 0.6136], ["Ti", 0.4107, 0.5293, 0.2603], ["O", 0.0749, 0.4532, 0.3067], ["Ti", 0.9954, 0.9019, 0.5567], ["O", 0.8348, 0.1681, 0.6121], ["O", 0.8482, 0.7606, 0.3755], ["O", 0.8035, 0.7879, 0.5387], ["O", 0.5603, 0.464, 0.5016], ["O", 0.7176, 0.3945, 0.4444], ["O", 0.558, 0.9196, 0.6811], ["O", 0.2066, 0.4896, 0.669], ["Ti", 0.1952, 0.089, 0.6314], ["O", 0.8454, 1.0, 0.364], ["Ti", 0.1765, 0.776, 0.5845], ["O", 0.5089, 0.9315, 0.474], ["O", 0.3746, 0.4477, 0.7178], ["O", 0.292, 0.5877, 0.2058], ["Ti", 0.5511, 0.3132, 0.6629], ["O", 0.1651, 0.9891, 0.8258], ["Ti", 0.1206, 0.022, 0.7657], ["O", 0.6975, 0.2972, 0.7851], ["Ti", 0.8073, 0.5935, 0.4061], ["O", 0.0633, 0.7183, 0.6477], ["O", 0.5097, 0.425, 0.6264], ["O", 0.0539, 0.2782, 0.5225], ["Si", 0.8438, 0.3213, 0.8087], ["O", 0.2918, 0.2861, 0.5122], ["O", 0.951, 0.0004, 0.77], ["O", 0.9974, 0.7181, 0.551], ["Si", 0.6449, 0.3787, 0.4977], ["O", 0.5068, 0.6972, 0.504], ["O", 0.8175, 0.5737, 0.7835], ["Ti", 0.6966, 0.8292, 0.5042], ["O", 0.4, 0.1259, 0.6296], ["Ti", 0.2081, 0.1233, 0.3877], ["O", 0.934, 0.1787, 0.2922], ["O", 0.2407, 0.2134, 0.7708], ["O", 0.0067, 0.0037, 0.6073], ["O", 0.388, 0.2598, 0.3856], ["O", 0.2413, 0.4143, 0.3631], ["O", 0.7759, 0.1991, 0.3619], ["Ti", 0.7997, 0.0016, 0.7429], ["O", 0.3843, 0.4783, 0.4366], ["Si", 0.2502, 0.8349, 0.3813], ["O", 0.6851, 0.4352, 0.7059], ["Ti", 0.1825, 0.4038, 0.4237], ["O", 0.1149, 0.563, 0.5931], ["O", 0.2361, 0.264, 0.634], ["Si", 0.8054, 0.0937, 0.3286], ["O", 0.5583, 0.2141, 0.5115], ["Ti", 0.2309, 0.8748, 0.8429], ["Si", 0.6809, 0.4294, 0.7644], ["Ti", 0.3674, 0.4665, 0.632], ["O", 0.0076, 0.5072, 0.5077], ["Ti", 0.0048, 0.6285, 0.7787], ["O", 0.0845, 0.6895, 0.8363], ["H", 0.8707, 0.6206, 0.26], ["H", 0.2895, 0.6619, 0.2235], ["H", 0.5292, 0.5848, 0.1827], ["H", 0.1965, 0.5109, 0.2044], ["H", 0.9095, 0.4515, 0.8752], ["H", 0.8534, 0.1354, 0.8344], ["H", 0.395, 0.9516, 0.9115], ["H", 0.1303, 0.3682, 0.7938]]}, "structure_after_r2scan": {"lattice_angstrom": [[11.0, 0.0, 0.0], [-5.5, 9.526, 0.0], [0.0, 0.0, 27.77]], "sites_fractional": [["Mo", 0.146, 0.622, 0.0512], ["S", 0.8122, 0.2886, 0.9946], ["S", 0.8128, 0.2891, 0.1072], ["Mo", 0.3125, 0.9555, 0.0511], ["S", 0.9799, 0.6225, 0.9947], ["S", 0.9792, 0.6221, 0.1073], ["Mo", 0.1461, 0.1224, 0.0511], ["S", 0.8134, 0.7892, 0.9946], ["S", 0.8127, 0.7887, 0.1071], ["Mo", 0.3125, 0.4551, 0.0508], ["S", 0.9794, 0.1218, 0.9946], ["S", 0.9791, 0.1221, 0.1072], ["Mo", 0.4797, 0.7893, 0.0513], ["S", 0.1457, 0.4554, 0.9946], ["S", 0.1446, 0.4538, 0.1067], ["Mo", 0.4795, 0.2893, 0.0509], ["S", 0.1461, 0.9559, 0.995], ["S", 0.146, 0.9558, 0.1074], ["Mo", 0.6468, 0.6222, 0.0506], ["S", 0.3126, 0.2887, 0.9947], ["S", 0.313, 0.2892, 0.1073], ["Mo", 0.8128, 0.9555, 0.0509], ["S", 0.4794, 0.6226, 0.9947], ["S", 0.4801, 0.6221, 0.1064], ["Mo", 0.6462, 0.1225, 0.0511], ["S", 0.3129, 0.7881, 0.9955], ["S", 0.3126, 0.7891, 0.1075], ["Mo", 0.8128, 0.4555, 0.0509], ["S", 0.4795, 0.1221, 0.995], ["S", 0.4794, 0.1227, 0.1072], ["Mo", 0.9797, 0.7892, 0.0511], ["S", 0.6464, 0.4554, 0.9945], ["S", 0.6464, 0.4557, 0.1071], ["Mo", 0.9786, 0.2882, 0.0507], ["S", 0.6458, 0.9557, 0.9948], ["S", 0.6466, 0.956, 0.1074], ["O", 0.2494, 0.5394, 0.4853], ["O", 0.9445, 0.5955, 0.2642], ["O", 0.6288, 0.5434, 0.4013], ["O", 0.5791, 0.0364, 0.5826], ["Ti", 0.4732, 0.0198, 0.6436], ["O", 0.6498, 0.207, 0.6621], ["O", 0.374, 0.907, 0.8052], ["O", 0.9094, 0.6641, 0.4642], ["Si", 0.766, 0.8521, 0.3873], ["Si", 0.8122, 0.2389, 0.6634], ["Ti", 0.4758, 0.9046, 0.7531], ["O", 0.7768, 0.4738, 0.5362], ["Si", 0.6189, 0.8214, 0.6644], ["Ti", 0.1232, 0.3133, 0.3082], ["O", 0.137, 0.2207, 0.439], ["O", 0.2665, 0.76, 0.4302], ["O", 0.6667, 0.9944, 0.3004], ["O", 0.2837, 0.7771, 0.5331], ["O", 0.3212, 0.8482, 0.631], ["O", 0.2976, 0.9252, 0.9038], ["O", 0.0566, 0.0383, 0.5083], ["O", 0.6493, 0.9752, 0.7778], ["O", 0.4249, 0.7233, 0.7493], ["O", 0.848, 0.1644, 0.7064], ["O", 0.1336, 0.7337, 0.3482], ["Ti", 0.4558, 0.4541, 0.3775], ["Ti", 0.0808, 0.558, 0.6595], ["O", 0.7629, 0.1944, 0.4627], ["O", 0.3222, 0.5002, 0.5703], ["O", 0.1467, 0.161, 0.3378], ["O", 0.1603, 0.0118, 0.6921], ["Ti", 0.1861, 0.8472, 0.6978], ["Ti", 0.2821, 0.5546, 0.7339], ["O", 0.225, 0.9707, 0.3959], ["O", 0.0865, 0.8296, 0.7532], ["O", 0.3765, 0.9695, 0.7113], ["Si", 0.7253, 0.0315, 0.5889], ["O", 0.0166, 0.3966, 0.4181], ["Si", 0.1322, 0.204, 0.4997], ["O", 0.8677, 0.4982, 0.3693], ["Ti", 0.5171, 0.8421, 0.3262], ["Ti", 0.6272, 0.0972, 0.5053], ["O", 0.2392, 0.3706, 0.2589], ["O", 0.9112, 0.4067, 0.6651], ["Si", 0.9247, 0.5966, 0.5143], ["Ti", 0.412, 0.4881, 0.5071], ["Si", 0.3929, 0.3401, 0.7478], ["O", 0.5383, 0.5615, 0.2152], ["Ti", 0.3666, 0.7573, 0.4822], ["O", 0.4846, 0.4981, 0.3133], ["O", 0.9722, 0.4556, 0.7776], ["O", 0.7374, 0.8534, 0.7053], ["O", 0.428, 0.2508, 0.7093], ["O", 0.4961, 0.6659, 0.6522], ["Ti", 0.134, 0.4751, 0.5396], ["O", 0.7623, 0.866, 0.4455], ["O", 0.8748, 0.1969, 0.8055], ["O", 0.4256, 0.7052, 0.2836], ["Ti", 0.8282, 0.3231, 0.4132], ["O", 0.154, 0.6572, 0.7225], ["O", 0.6033, 0.7785, 0.3679], ["O", 0.2192, 0.4676, 0.7901], ["Ti", 0.0081, 0.569, 0.321], ["O", 0.851, 0.3598, 0.8658], ["O", 0.5322, 0.4152, 0.7824], ["O", 0.7553, 0.0229, 0.5317], ["O", 0.4066, 0.9006, 0.3551], ["O", 0.1889, 0.9581, 0.5803], ["O", 0.7013, 0.8902, 0.6136], ["Ti", 0.4137, 0.5391, 0.2614], ["O", 0.08, 0.4612, 0.3098], ["Ti", 0.9989, 0.9104, 0.5575], ["O", 0.8391, 0.178, 0.6131], ["O", 0.8515, 0.7699, 0.3765], ["O", 0.8074, 0.7972, 0.5396], ["O", 0.5653, 0.4722, 0.502], ["O", 0.7224, 0.4029, 0.4448], ["O", 0.5637, 0.9296, 0.6813], ["O", 0.2104, 0.5, 0.6695], ["Ti", 0.2, 0.0986, 0.6319], ["O", 0.8488, 0.0096, 0.3655], ["Ti", 0.1809, 0.7854, 0.5849], ["O", 0.5171, 0.9383, 0.4744], ["O", 0.3772, 0.4565, 0.7164], ["O", 0.2969, 0.592, 0.2043], ["Ti", 0.5557, 0.324, 0.6626], ["O", 0.1703, 0.0007, 0.8254], ["Ti", 0.1248, 0.0321, 0.7656], ["O", 0.7018, 0.3067, 0.7835], ["Ti", 0.8123, 0.6031, 0.4069], ["O", 0.068, 0.7283, 0.6485], ["O", 0.5134, 0.4355, 0.6261], ["O", 0.0583, 0.2871, 0.5235], ["Si", 0.8476, 0.3313, 0.8082], ["O", 0.296, 0.2938, 0.5133], ["O", 0.9545, 0.0095, 0.771], ["O", 0.0011, 0.7262, 0.5522], ["Si", 0.6496, 0.3867, 0.4981], ["O", 0.5106, 0.7043, 0.5053], ["O", 0.8208, 0.5828, 0.7841], ["Ti", 0.6998, 0.8386, 0.5054], ["O", 0.4042, 0.1357, 0.6295], ["Ti", 0.2152, 0.1333, 0.3898], ["O", 0.9396, 0.1862, 0.2933], ["O", 0.2441, 0.225, 0.7701], ["O", 0.0102, 0.0122, 0.6082], ["O", 0.3953, 0.2688, 0.3875], ["O", 0.2474, 0.424, 0.3644], ["O", 0.7794, 0.2082, 0.3615], ["Ti", 0.8036, 0.0111, 0.7436], ["O", 0.3888, 0.4863, 0.4379], ["Si", 0.2578, 0.8453, 0.3829], ["O", 0.688, 0.4473, 0.7055], ["Ti", 0.1889, 0.4146, 0.4249], ["O", 0.1198, 0.5743, 0.594], ["O", 0.2398, 0.2732, 0.6348], ["Si", 0.8093, 0.1015, 0.3292], ["O", 0.5623, 0.2217, 0.5118], ["Ti", 0.2325, 0.8832, 0.843], ["Si", 0.6847, 0.4395, 0.764], ["Ti", 0.372, 0.4765, 0.6336], ["O", 0.0141, 0.5172, 0.5083], ["Ti", 0.0086, 0.6385, 0.7792], ["O", 0.0856, 0.6986, 0.8368], ["H", 0.9029, 0.6529, 0.2578], ["H", 0.2855, 0.6664, 0.218], ["H", 0.5304, 0.5933, 0.1835], ["H", 0.2035, 0.5135, 0.1991], ["H", 0.8775, 0.4529, 0.8767], ["H", 0.8591, 0.1484, 0.8357], ["H", 0.3933, 0.9588, 0.9134], ["H", 0.146, 0.3712, 0.7949]]}, "definitions": "The barrier for holes is the channel's valence edge less the insulator's, and that for electrons is the insulator's conduction edge less the channel's. By our own rule, the glass's valence edge passes over one filled level for every 20 anions, which in oxides usually puts it 0.2 to 0.7 eV under the highest, and with nitrogen can put it further. Its conduction edge passes over up to as many empty levels that are spread over fewer than ten atoms.", "run_times": ["r²SCAN and HSE06 on the channel in our DFT code, 2 runs (3 to 12 atoms): 8 to 30 s each on 16 vCPUs (AMD EPYC, Intel Xeon).", "melt, quench and vibrations of the glass with PET-MAD, 6 runs (108 atoms): 1,566 to 6,342 s each on 4 vCPUs (AMD EPYC, Intel Xeon).", "r²SCAN relaxation of the glass in our DFT code, 6 runs (108 atoms): 240 to 844 s each on 16 vCPUs (AMD EPYC, Intel Xeon).", "levels of the glass in our DFT code, once with HSE06 and twice with dielectric-dependent PBE0, 6 runs (108 atoms): 323 to 597 s each on 16 vCPUs (AMD EPYC, Intel Xeon).", "melt and quench of the film with PET-MAD, 16 runs (132 atoms): 2,001 to 2,601 s each on 4 vCPUs (AMD EPYC).", "relaxation of the sheet on the film with PET-MAD and D3, 16 runs (168 atoms): 571 to 911 s each on 4 vCPUs (AMD EPYC).", "r²SCAN+rVV10 relaxation of the stack in our DFT code, 16 runs (168 atoms): 74 to 304 s each on 16 vCPUs (AMD EPYC, Intel Xeon)."]}